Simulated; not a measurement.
{"formula": "K2La2Ti3O10", "space_group": "I4/mmm", "property": "lattice thermal conductivity", "of": {"temperature_K": 300}, "method": {"name": "harmonic phonons by finite displacements in r²SCAN", "program": "Our DFT code for the forces and phonopy 4.13 for the interpolation, with our own scripts for the force constants and sums", "known_error": "In our tests of r²SCAN, 11 of 136 crystals with a measured structure had an imaginary mode, and in 7 crystals whose lowest mode was at 20i to 73i cm⁻¹, VASP's lay within 9 cm⁻¹ of it."}, "notes": ["Wavevectors q are in the reciprocal axes of the conventional cell.", "The remaining notes are on the crystal's structure and ground state.", "The gap in r²SCAN is typically 20 to 30% too narrow, by our tests."], "structure": {"cell": {"a": 3.881, "c": 29.713}, "sites": [["K", "4e", 0, 0, 0.2922], ["La", "4e", 0, 0, 0.4282], ["Ti", "2a", 0, 0, 0], ["Ti", "4e", 0, 0, 0.1408], ["O", "4c", 0, 0.5, 0], ["O", "4e", 0, 0, 0.0645], ["O", "4e", 0, 0, 0.1995], ["O", "8g", 0, 0.5, 0.1275]], "relaxed_in": "r²SCAN", "starting_structure": "a calculated one from the Materials Project"}, "values": {"conductivity_W_per_m_K": null}, "ground_state": {"method": "r²SCAN", "program": "our DFT code", "energy_above_hull_meV_per_atom": 0, "magnetic_order": "none"}, "notes_on_the_results": {"notes": ["No conductivity was calculated, since the Boltzmann equation needs every phonon to be real.", "There are imaginary modes at 2 of the 4 wavevectors that were calculated. The lowest calculated mode is 186i cm⁻¹ at q = (1/2, 1/2, 0). It has 100% of its kinetic energy on O, and moves the atoms mostly perpendicular to c. O moves furthest. So the crystal would distort at 0 K, unless zero-point motion prevents it. Heat can make such a structure stable, which harmonic phonons can't show."]}, "run_times": {"this_property": ["Our DFT code, r²SCAN single point (17 atoms, 200 k-points): 23 s on 4 vCPUs (AMD EPYC).", "Our DFT code, r²SCAN single point, 51 runs: from 21 s (17 atoms, 200 k-points) to 61 s (34 atoms, 100 k-points) on 16 vCPUs (AMD EPYC), summing to 36 min.", "Our DFT code, r²SCAN DFPT permittivity and Born charges with their ground state (17 atoms, 81 k-points, further k-points of its own for the field's response): 32 s on 4 vCPUs (AMD EPYC 9R45).", "phonopy, phonon spectrum and thermal properties from given force constants (17 atoms): 5 s on 4 vCPUs (AMD EPYC).", "phonopy, phonon density of states from given force constants (17 atoms): 3 s on 4 vCPUs (AMD EPYC).", "Together these used 9.8 vCPU-hours."]}}